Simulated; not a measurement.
{"formula": "KTl2BrF2", "space_group": "P2_1/m", "property": "refractive index and optical absorption", "method": {"name": "r²SCAN+rVV10 by independent particles, moved to HSE06's gap, without excitons, local fields, phonons or spin–orbit coupling", "program": "dft", "known_error": "In our tests on 54 crystals with direct gaps over 1.2 eV, it missed the refractive index measured below the gap by 3% on average, while Abbe numbers were about a quarter too high, and absorption near the edge was often only half the measured."}, "notes": ["If p, d or f levels of Tl form a band edge, spin–orbit coupling mixes them, which can shrink the spread between polarisations.", "The onsets share the error of HSE06's gap. In our tests on ten halides of Tl or Pb, HSE06 without spin–orbit coupling missed the measured gap by 0.3 eV on average, either way.", "In our tests on five halides of Tl or Pb, HSE06's gap with the coupling was 0.4 to 1.0 eV narrower than the measured one.", "Coordinates of k are in the reciprocal axes of the conventional cell.", "The remaining notes are on the crystal's structure and ground state.", "Without spin–orbit coupling, the gap in r²SCAN+rVV10 of a halide of Tl or Pb is typically about 10% too narrow.", "With spin–orbit coupling a gap in r²SCAN+rVV10 is usually too narrow, so it needn't be nearer the real one than the gap without."], "caution": "Some of these results are doubtful; see the notes after them.", "structure": {"cell": {"a": 7.097, "b": 6.162, "c": 7.21, "beta": 106.11}, "sites": [["K", "2e", 0.1605, 0.25, 0.4529], ["Tl", "2e", 0.0709, 0.25, 0.9463], ["Tl", "2e", 0.5865, 0.25, 0.195], ["Br", "2e", 0.6513, 0.25, 0.674], ["F", "4f", 0.1396, 0.5067, 0.7268]], "relaxed_in": "r²SCAN+rVV10", "starting_structure": "a calculated one from the Alexandria database"}, "values": {"refractive_index_at_long_wavelengths": 1.99, "electronic_permittivity": 3.98, "refractive_index_at_589_nm": 2.09, "refractive_index_at_589_nm_by_polarisation": {"at 32° from c": 2.01, "along b": 2.07, "at 48° from a": 2.17}, "birefringence_at_long_wavelengths": 0.128, "birefringence_at_589_nm": 0.161, "abbe_number": 14, "onset_of_direct_absorption_at_1_per_μm_eV": 3.8, "onset_above_band_gap_eV": 0.31, "onset_of_direct_absorption_at_10_per_μm_eV": 4.02, "direct_absorption_at_589_nm_per_μm": 0, "efficiency_of_an_ideal_solar_cell_0.5_μm_thick_by_direct_absorption_percent": 0.2}, "ground_state": {"method": "r²SCAN+rVV10", "program": "dft", "energy_above_hull_meV_per_atom": 28, "magnetic_order": "none"}, "notes_on_the_results": {"notes": ["Every transition is moved up by 0.37 eV, which makes the least direct gap 3.80 eV, as in HSE06. The band gap in HSE06 is 3.49 eV, and without phonons nothing is absorbed between the two.", "The transition across r²SCAN+rVV10's least direct gap, at the zone-boundary point k = (0.5, 0, −0.5), is allowed: its Kane energy 2|p|²/m is 1.69 eV, as a mean over polarisations.", "Some polarisation reaches 1 per μm at 3.80 eV, and at 3.97 eV all of them do, a spread of 0.18 eV. The first polarisation lies along b and the last along a, 90° apart.", "Up to 11 eV, the mean ε₂, smoothed by 0.1 eV, has peaks of 6.1 at 5.6 eV and 2.3 at 9.8 eV.", "Spin–orbit coupling, which is left out, narrows the least direct gap by 0.25 eV, and may move the onsets by as much.", "The remaining notes are on the crystal's structure and ground state.", "The crystal's strongest bonds, judged by their lengths, formed layers before its relaxation, and now form a three-dimensional network."]}, "run_times": {"this_property": ["HSE06 single point with band energies (12 atoms, 3×3×3 k-mesh, bands at 5 k-points): 17 s on 16 vCPUs (Intel Xeon).", "r²SCAN+rVV10 single point with independent-particle optics (12 atoms, 60 k-points, 30-point k-mesh for the optics, 112 bands, k·p interpolation between the k-points): 72 s on 4 vCPUs (Intel Xeon).", "r²SCAN+rVV10 single point with independent-particle optics (12 atoms, 60 k-points, 1 k-point for the optics, 25 empty bands): 38 s on 4 vCPUs (Intel Xeon).", "Together these used 12 vCPU-minutes."]}}